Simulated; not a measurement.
{"formula": "Ca2Ge", "space_group": "Pnma", "property": "an insulator's quasiparticle gap, as photoemission measures it", "method": {"name": "G₀W₀, starting from the crystal as relaxed in r²SCAN", "program": "dft", "settings": {"start": "HSE06"}, "as_run": ["G₀W₀ from HSE06, by the DFT code, on the structure that r²SCAN relaxed in the DFT code, with the screening's full dependence on frequency and without spin–orbit coupling or phonons."], "by_quantity": ["band gap, least direct gap: G₀W₀ from HSE06"], "in_general": "One step of many-body perturbation theory corrects a starting functional's band edges for screened exchange and correlation. Excitons, phonons and spin–orbit coupling, which usually lower absorption edges, are left out. Started from r²SCAN it averaged 0.1 eV above 24 simple solids' measured gaps, and started from HSE06 0.3, scattering by 0.2. From r²SCAN, shallow filled d levels left gaps too narrow, by 1.4 eV in CuCl and 0.5 in ZnO, probably partly because our basis is incomplete. The DFT code calculates the quasiparticle levels. Our own scripts extrapolate them in plane waves and k-points, interpolate the corrections onto the crystal's denser bands, and for heavy atoms may estimate spin–orbit coupling from its effect in r²SCAN.", "caveats": ["This is the usual orthorhombic Ca₂Ge. A hexagonal structure has also been reported, whose bonds are implausible."]}, "notes": ["G₀W₀ from HSE06, by the DFT code, on the structure that r²SCAN relaxed in the DFT code, with the screening's full dependence on frequency and without spin–orbit coupling or phonons."], "structure": {"cell": {"a": 7.654, "b": 4.832, "c": 9.015}, "sites": [["Ca", "4c", 0.0188, 0.25, 0.1768], ["Ca", "4c", 0.1531, 0.25, 0.5757], ["Ge", "4c", 0.2536, 0.25, 0.8966]], "relaxed_in": "r²SCAN", "starting_structure": "a calculated one from the Materials Project"}, "values": {"band_gap_by_G₀W₀_from_HSE06_in_eV": 1.0, "least_direct_gap_by_G₀W₀_from_HSE06_in_eV": 1.0, "excess_of_the_least_direct_gap_over_the_band_gap_by_G₀W₀_from_HSE06_in_eV": 0}, "notes_on_the_results": {"notes": ["Band gap by G₀W₀: 1.00 eV, direct, at Γ.", "In HSE06, G₀W₀'s two edge states lie 0.74 eV apart. With bare exact exchange in place of HSE06's exchange and correlation they would lie 4.8 eV apart, so screening takes back 3.8 eV. The quasiparticles' weights Z are 0.75 at the top and 0.76 at the bottom.", "Convergence: 54 k-points, with the screening and the empty bands cut off at 100 eV, give an unconverged 0.94 eV. Extrapolating the mesh, from 24 and 54 points, changes that by +0.02 eV. Extrapolating the basis, by runs with harder PAW files and cutoffs of up to 260 eV on a coarser mesh, from r²SCAN, and by a remainder that is fitted to higher cutoffs in small cells, changes it by +0.05 eV. The numerical error is about ±0.06 eV, mostly from the basis.", "Spin–orbit coupling changes r²SCAN's gap by under 0.02 eV."], "on_the_method": {"caveats": ["The numerical error is about ±0.06 eV, mostly from the basis."], "uncertainty_of_the_calculation": {"band gap": "0.06 eV"}}}, "run_times": {"this_calculation": ["G₀W₀@HSE06 quasiparticle energies with their ground state (12 atoms, 24 k-points, 825 bands, 100 eV screening cutoff): 99 s on 16 vCPUs (AMD EPYC).", "G₀W₀@HSE06 quasiparticle energies with their ground state (12 atoms, 54 k-points, 825 bands, 100 eV screening cutoff): 50 s on 60 vCPUs (AMD EPYC).", "G₀W₀@r²SCAN quasiparticle energies with their ground state, 3 runs (12 atoms, 2 k-points): from 15 s (825 bands, 100 eV screening cutoff) to 83 s (1,673 bands, 165 eV screening cutoff) on 4 vCPUs (Intel Xeon), summing to 2.4 min.", "G₀W₀@r²SCAN quasiparticle energies with their ground state (12 atoms, 2 k-points, 3,242 bands, 260 eV screening cutoff): 88 s on 16 vCPUs (AMD EPYC).", "r²SCAN single point with band energies (12 atoms, 72 k-points, bands at 18 k-points): 12 s on 4 vCPUs (Intel Xeon).", "r²SCAN+SOC single point with band energies (12 atoms, 54 k-points, with a search for the band edges over many further k-points): 36 s on 16 vCPUs (AMD EPYC).", "Together these used 2.0 vCPU-hours."]}}